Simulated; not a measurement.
{"formula": "Sc5CoRh4", "space_group": "P4/mmm", "property": "orbital make-up of the electronic states", "method": {"name": "r²SCAN, with Löwdin's projections of the states", "program": "our DFT code", "known_error": "In our tests on 61 crystals, our DFT code and VASP agreed within 0.05 eV on a centre and 1 point on a share nine times in ten, but another choice of orbitals often changes a share by 10 to 60% of itself, and typically moves a centre by 0.1 eV, or by 0.3 for an early metal's d and 0.7 for a metal's p."}, "notes": ["Our DFT code projects the states on free atoms' orbitals, made orthogonal by Löwdin's method, and our own script averages over energy, so counts and shares are approximate.", "A shell's centre is the mean energy of the middle 80% of its filled states, over all its element's atoms, and its marks are the means around their 10% and 90% points. Its count includes its share of the bonds, so a formally empty shell has one too.", "Energies are from the Fermi level, and states are counted down to −12 eV, or −17 for Sc 3d. A shell may have gaps between its marks, so its centre is a mean and needn't be a level. Weight in a distant band can pull a mark far out, and the centre too.", "Densities of states are of both spins, and are converged to about 5%, except beside narrow peaks and in dips. Those at the Fermi level are averaged over about 0.1 eV, so beside a steep edge they take in its tail.", "The rest of the states lies in shells that aren't named, such as most elements' outer s, or in no orbital, as between the atoms. Most metals' empty p shells aren't projected on, so their neighbours' counts and shares take in part of that weight.", "The d shell of Sc is wide enough to take in part of the neighbours' states, so its weight in the filled states and at the Fermi level can be too high.", "The remaining notes are on the crystal's structure and ground state.", "r²SCAN can give a metal moments that are too large, or that the real one lacks, and can choose the wrong order."], "caution": "The crystal's structure or ground state is in some doubt; see the notes after the results.", "values": {"filled_shells": {"Sc 3d": {"electrons_per_atom": 1.8, "centre_eV": -2.49, "lower_mark_eV": -4.1, "upper_mark_eV": -0.7}, "Co 3d": {"electrons_per_atom": 7.9, "centre_eV": -1.93, "lower_mark_eV": -3.1, "upper_mark_eV": -1.1}, "Rh 4d": {"electrons_per_atom": 8.4, "centre_eV": -2.9, "lower_mark_eV": -4.1, "upper_mark_eV": -1.7}}, "states_at_the_fermi_level_per_eV_per_atom": 0.26, "mean_states_per_eV_per_atom_in_ranges_from_the_fermi_level": {"−1.5 to 0 eV": 0.59, "−0.3 to 0 eV": 0.26, "0 to 0.3 eV": 0.34, "0 to 1.5 eV": 0.7}, "shares_at_the_fermi_level_percent": {"Sc 3d": 42, "Rh 4d": 26, "Co 3d": 5, "the rest": 27}, "states_at_the_fermi_level_per_eV_per_atom_of_its_element": {"Sc 3d": 0.22, "Co 3d": 0.14, "Rh 4d": 0.17}}, "structure": {"cell": {"a": 3.202, "c": 15.932}, "sites": [["Sc", "1a", 0, 0, 0], ["Sc", "2g", 0, 0, 0.2022], ["Sc", "2g", 0, 0, 0.404], ["Co", "1d", 0.5, 0.5, 0.5], ["Rh", "2h", 0.5, 0.5, 0.1007], ["Rh", "2h", 0.5, 0.5, 0.3017]], "relaxed_in": "r²SCAN", "starting_structure": "a calculated one from the Alexandria database"}, "ground_state": {"method": "r²SCAN", "program": "our DFT code", "energy_above_hull_meV_per_atom": 0, "magnetic_order": "antiferromagnetic", "kind_of_order_is_decided_in_this_method": false}, "notes_on_the_results": {"notes": ["Within 1.5 eV of the Fermi level the density of states, per eV and atom and averaged over about 0.1 eV, is highest (1.19) at the upper end of that range. Within 1.5 eV of the Fermi level it is lowest (0.25) at +0.05 eV.", "The remaining notes are on the crystal's structure and ground state.", "The magnetic order is undecided, since the lowest states are too close to rank with confidence."]}, "run_times": {"this_property": ["Our DFT code, r²SCAN single point with density of states (20 atoms, 363 k-points, 1,200-point k-mesh for the density of states, spin-polarised): 77 s on 16 vCPUs (AMD EPYC)."]}}